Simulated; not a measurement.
{"step": "Al(CH3)2BrCl* → Al(CH3)BrCl* + CH3*", "face": "γ-TiAl(110)", "about": "Part of a network of reactions for the thermal atomic layer deposition of TiAl on itself. The slab was cut from the crystal at rev-vdW-DF2's lattice (a = 2.808, c = 4.064 Å), and is 8.4 Å thick, with its lowest 57% of atoms held and Al outermost. Its indices are those of the usual four-atom cell, whose a is √2 times that one. In rev-vdW-DF2 it had the lowest surface energy, by only 1 to 3%, of 8 endings of 5 low-index faces that aren't polar, each in its smallest cell, at chemical potentials midway between those of the film's equilibria with its two neighbouring solids. In rev-vdW-DF2's tests of this slab with Cl, CO and an adatom, a finer k-mesh than the energies' moved an energy of adsorption by up to 0.02 eV (1.3%), a wider cell (where the site was the same) by 0.02 eV (1.4%), and more held layers by 0.09 eV (6.0%), where the percentages are of those energies' mean size. The film is taken to be this form of the crystal, though it may grow in another, or be amorphous. The clean slab has no moment in rev-vdW-DF2, but r²SCAN+rVV10 has a magnetic state that is 5 meV an atom lower, which isn't used.", "method": "Plane-wave PAW DFT in our DFT code. rev-vdW-DF2 made the structures and vibrations, from starts that learned potentials proposed, and r²SCAN+rVV10, optB88-vdW and RPBE are single points on those structures. optB88-vdW is close kin to rev-vdW-DF2, so their agreement shows little, and RPBE has no dispersion, so it binds large fragments too weakly. A star marks what is adsorbed. Each fragment is alone in its cell on a clean face, where a film that grows is crowded and rough. Energies are electronic, with no zero-point energy unless they say so. The slab is Al48Ti36, with its lowest 48 atoms held, in a cell of 1.37 nm² by 27.5 Å, with a dipole correction. Its k-mesh is 2×2 shifted for structures and 3×3 for energies, which are extrapolated from a Gaussian smearing of 0.2 eV. Each energy had a search for lower electronic states. rev-vdW-DF2's also tested for a magnet, and the other methods have spin only where it found one. Wavenumbers are with the slab held still, so by the reduced mass the stretch of a bond to one of its atoms is too low, by up to about half where that atom is much the lighter. Reactants and products are each at their lowest found, and apart, from runs that aren't among those timed here. Atoms count as bonded within 1.22 times the sum of their covalent radii plus 0.1 Å, and hollows of different stacking aren't told apart.", "search": "The learned potential PET-MAD began 18 scans and 40 guesses with the bonds half made, and refined the lowest, which it also tried at 24 other places. Another learned potential climbed from 32 copies of the lowest tops. DFT tried 2 of the lowest paths, and a lower one may exist. Moves between sites and conformers are taken to be faster than the step. One calculator jumped between all these structures, which is the likely cause of any warning on its trajectory's energy.", "known_errors": ["Against 15 barriers of small molecules on Ru, Rh, Ir and NiAl, derived from measurements (three are those of functionals that match molecular beams, one of them RPBE), the mean absolute error was 0.41 eV (46% of the mean size) in rev-vdW-DF2, 0.50 (55%) in r²SCAN+rVV10, 0.35 (39%) in optB88-vdW and 0.16 (18%) in RPBE. On average rev-vdW-DF2 put the 7 from the gas 0.56 eV (77%) too low, the 5 splittings on the surface 0.29 eV (31%) too low and the 3 recombinations 0.28 eV (22%) too high. In rev-vdW-DF2, 29 differences between them of over 0.2 eV (0.87 on average) were 58% off, and 86% had the right sign. So rev-vdW-DF2 missed our pass mark (0.2 eV and 25%, with differences under 50% off and 85% right in sign). RPBE met it. Trends between faces are barely tested. No measured case had a halogen, a precursor or a large ligand, or was on Mo or a silicide.", "In all 26 whole reactions that were checked against tabulated enthalpies (of metal halides, carbonyls and RuO₄), all four methods put the way from the gaseous precursor to the film too far uphill, by a mean 1.6 to 1.9 eV a molecule (47% to 57% of the mean size). Their spread doesn't show this error, and how it's shared among the steps is unknown.", "A random 162 steps were searched again on PET-MAD alone, about three times as hard and from another seed. In rev-vdW-DF2 its top was over 0.1 eV lower (about 14% of a typical barrier) in 24, and that much higher in 11. Only 10 of the lower ones were converged saddles that lead to the products, and those were at most 0.5 eV lower.", "As a test of the program alone, VASP made r²SCAN+rVV10 single points on the same structures for 1099 steps of smaller fragments without spin. Its barriers differed from our DFT code's by a mean 0.004 eV (0.6% of their mean size), and by at most 0.03."], "outcome": "The top is a saddle that was converged on DFT's forces, with a negative curvature along its mode. DFT relaxations from its two sides gave the structures before and after it. Those could stop at 0.05 eV/Å, so either may be a shelf and no true minimum.", "top_above_the_reactants_eV": {"r²SCAN+rVV10": 1.16, "RPBE": 1.03}, "reaction_energy_eV": {"rev-vdW-DF2": -0.21, "r²SCAN+rVV10": -0.26, "optB88-vdW": -0.12, "RPBE": -0.09, "range": "0.17 eV, 100% of their mean size (0.14 eV without RPBE)", "signs": "agree"}, "rates": {"about": "By transition-state theory, at kT/h over the highest in free energy of the top and the two sides, with no tunnelling, diffusion or count of equivalent paths. Where two fragments meet, a constant is per site, and is to be multiplied by both coverages. The adsorbate's atoms vibrate harmonically on a rigid slab, with imaginary modes and those under 50 cm⁻¹ raised to that, which understates the entropy of what is loosely bound.", "°C": [200, 300, 400], "forward": {"rev-vdW-DF2_zero_point_change_to_the_top_eV": -0.01, "rev-vdW-DF2_prefactor_over_the_top_at_300_°C_per_s": "5.9e+12", "log10_rate_constant_per_s": {"rev-vdW-DF2": [3.2, 4.6], "r²SCAN+rVV10": [0.5, 2.6, 4.1], "optB88-vdW": [3.2, 4.6], "RPBE": [1.9, 3.8, 5.1], "range_without_RPBE": [0.6, 0.6, 0.5]}}, "backward": {"rev-vdW-DF2_zero_point_change_to_the_top_eV": 0.02, "rev-vdW-DF2_prefactor_over_the_top_at_300_°C_per_s": "3.6e+12", "log10_rate_constant_per_s": {"rev-vdW-DF2": [-1.6, 0.9, 2.6], "r²SCAN+rVV10": [-2.8, -0.1, 1.8], "optB88-vdW": [-0.6, 1.7, 3.3], "RPBE": [0.4, 2.5, 4.0], "range": [3.2, 2.6, 2.2], "range_without_RPBE": [2.2, 1.8, 1.5]}}}, "in_rev-vdW-DF2": {"apart": {"Al(CH3)2BrCl*": "Br to 1 Al; Cl to 1 Al", "Al(CH3)BrCl*": "Al to 4 Al and 1 Ti; Br to 1 Al; Cl to 1 Al", "CH3*": "C to 1 Al"}, "along_the_path": {"before": {"eV_against_the_top_on_the_structures_mesh": -1.09, "parting_Al1–C3_Å": 1.96, "bonded": "Br to 1 Al; Cl to 1 Al"}, "top": {"eV_against_the_top_on_the_structures_mesh": 0.0, "parting_Al1–C3_Å": 3.65, "bonded": "C to 1 Al"}, "after": {"eV_against_the_top_on_the_structures_mesh": -1.11, "parting_Al1–C3_Å": 3.51, "bonded": "Al to 4 Al and 1 Ti; Br to 1 Al; C to 1 Al; Cl to 1 Al"}}, "at_the_top": {"bonds_to_the_slab_Å": {"C3–Al(s)": [2.0]}, "own_bonds_Å": {"Al1–Br2": 2.29, "Al1–C7": 1.93, "Al1–Cl11": 2.11}, "bader_charge_e": -0.79, "bader_charges_e": {"Al1": 2.25, "Br2": -0.8, "C3": -0.69, "C7": -0.74, "Cl11": -0.82}, "work_function_eV": {"clean": 4.29, "with_it": 3.98}, "largest_move_of_a_slab_atom_Å": 0.34, "wavenumbers_cm-1": "28i 15 27 32 37 42 87 102 111 117 136 144 159 321 462 489 580 616 660 676 700 1130 1187 1392 1396 1399 1400 2905 2948 2980 2992 3018 3048", "structure_Å": "Al1 0.00 0.00 3.88; Br2 2.07 -0.65 3.14; C3 -2.30 2.38 2.34; H4 -2.96 3.20 2.68; H5 -1.29 2.60 2.73; H6 -2.68 1.45 2.81; C7 -0.12 1.48 5.13; H8 0.42 2.36 4.74; H9 0.36 1.19 6.08; H10 -1.16 1.75 5.32; Cl11 -1.58 -1.31 3.41; Al(s) -2.26 2.26 0.34"}}, "run_times": ["a search for a fragment's poses with the learned potential PET-MAD (95 atoms): 1,565 s on 16 vCPUs (Intel Xeon).", "a search for a step's saddles with the learned potential PET-MAD (95 atoms): 1,932 s on 16 vCPUs (AMD EPYC).", "rev-vdW-DF2 search for a saddle and its ends in our DFT code, with the learned potential PET-MAD choosing the steps, 2 runs (95 atoms): 1,265 to 1,621 s each on 16 vCPUs (AMD EPYC, Intel Xeon).", "rev-vdW-DF2 relaxation of a slab in our DFT code (84 atoms): 24 s on 16 vCPUs (AMD EPYC).", "rev-vdW-DF2 single point on a slab in our DFT code, with a search for lower electronic states, 3 runs (84 to 95 atoms): 22 to 315 s each on 16 vCPUs (AMD EPYC).", "r²SCAN+rVV10 single point on a slab in our DFT code, with a search for lower electronic states, 2 runs (84 to 95 atoms): 122 to 259 s each on 16 vCPUs (AMD EPYC, Intel Xeon).", "optB88-vdW single point on a slab in our DFT code, with a search for lower electronic states, 2 runs (84 to 95 atoms): 37 to 89 s each on 16 vCPUs (AMD EPYC).", "RPBE single point on a slab in our DFT code, with a search for lower electronic states, 2 runs (84 to 95 atoms): 27 to 238 s each on 16 vCPUs (AMD EPYC, Intel Xeon).", "searches for saddles and their ends with a learned potential, and not DFT (95 atoms): 18 s on one shared H100.", "rev-vdW-DF2 relaxation of a held top in our DFT code, with the learned potential PET-MAD choosing the steps (95 atoms): 86 s on 16 vCPUs (AMD EPYC).", "rev-vdW-DF2 force constants of an adsorbate by finite differences in our DFT code, 2 runs (95 atoms): 590 to 692 s each on 16 vCPUs (AMD EPYC, Intel Xeon)."]}